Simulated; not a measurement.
{"formula": "HgZnSe2", "space_group": "Pna2_1", "property": "electric field gradients and quadrupole couplings", "method": {"name": "r²SCAN+rVV10", "program": "dft", "known_error": "These runs use's own PAW data, which differ from the ground state's."}, "notes": ["The gradients are for atoms at rest. Vzz is the tensor's principal value of largest size. A coupling is the size of eQVzz/h, for the isotope's tabulated quadrupole moment Q (Stone, IAEA, INDC(NDS)-0833, 2021). A site's number counts its element's sites in the structure's order.", "Spin–orbit coupling is left out, which can move the gradients at and beside Hg. In our tests it moved some heavy elements' by next to nothing, and Bi's in Bi₂Se₃ by over half.", "We haven't compared a gradient at Hg with measurement, so the known error doesn't cover it.", "The remaining notes are on the crystal's structure and ground state.", "Without spin–orbit coupling, a narrow gap in r²SCAN+rVV10 of a compound of Sb, Te, Hg or Tl can be too wide as well as too narrow."], "caution": "Some of these results are doubtful; see the notes after them.", "structure": {"cell": {"a": 7.162, "b": 8.323, "c": 6.83}, "sites": [["Hg", "4a", 0.0875, 0.1241, 0], ["Zn", "4a", 0.0788, 0.6255, 0.0027], ["Se", "4a", 0.0678, 0.6113, 0.6452], ["Se", "4a", 0.0963, 0.1387, 0.6113]], "relaxed_in": "r²SCAN+rVV10", "starting_structure": "a calculated one from the Alexandria database"}, "values": {"sites": {"Hg": {"Vzz_1e21_V_per_m2": 2.13, "asymmetry": 0.78, "Vzz_axis": "at 41° to its shortest bond (to Se)", "isotope": "201Hg", "quadrupole_coupling_size_MHz": 19.9, "highest_NQR_line_MHz": 10.9}, "Zn": {"Vzz_1e21_V_per_m2": 0.38, "asymmetry": 0.35, "isotope": "67Zn", "quadrupole_coupling_size_MHz": 1.11, "highest_NQR_line_MHz": 0.326}, "Se1": {"Vzz_1e21_V_per_m2": -4.12, "asymmetry": 0.4}, "Se2": {"Vzz_1e21_V_per_m2": -4.84, "asymmetry": 0.83}}}, "ground_state": {"method": "r²SCAN+rVV10", "program": "dft", "energy_above_hull_meV_per_atom": 20, "magnetic_order": "none"}, "notes_on_the_results": {"notes": ["Where the asymmetry is near 1, Vzz's sign and axis say little."]}, "run_times": {"this_property": ["r²SCAN+rVV10 single point with electric field gradients (16 atoms, 96 k-points): 72 s on 4 vCPUs (Intel Xeon)."]}}